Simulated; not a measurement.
{"formula": "Fe2Rh", "space_group": "I4/mmm", "property": "electric field gradients and quadrupole couplings", "method": {"name": "r²SCAN", "program": "dft", "known_error": "In our tests on 74 crystals, none a known magnet or with a U, 83 quadrupole couplings lay typically 10% from the measured ones, but small ones can be far off, and in four salts with nearly degenerate d orbitals Fe's Mössbauer splittings were mostly 1.6 to 3 times too large."}, "notes": ["The gradients are for atoms at rest. Vzz is the tensor's principal value of largest size.", "The gradients are those of the magnetic state, whose order, uneven filling of the orbitals or slight distortion can give a site a gradient or an asymmetry that the structure's symmetry forbids. Where it makes a site's atoms differ, the largest is given.", "The remaining notes are on the crystal's structure and ground state.", "r²SCAN puts the magnetic metals Cr, Fe and Co too low in energy beside many of their compounds, so one that has been made can seem unstable, most of all where that element is among its competing phases.", "r²SCAN can give a metal moments that are too large, or that the real one lacks, and can choose the wrong order."], "caution": "Some of these results are doubtful; see the notes after them.", "structure": {"cell": {"a": 2.925, "c": 9.016}, "sites": [["Fe", "4e", 0, 0, 0.3296], ["Rh", "2a", 0, 0, 0]], "relaxed_in": "r²SCAN", "starting_structure": "a calculated one from the Open Quantum Materials Database"}, "values": {"sites": {"Fe": {"Vzz_1e21_V_per_m2": -0.07, "asymmetry": 0.0, "Vzz_axis": "along c"}, "Rh": {"Vzz_1e21_V_per_m2": 1.31, "asymmetry": 0.0}}}, "ground_state": {"method": "r²SCAN", "program": "dft", "energy_above_hull_meV_per_atom": 3, "magnetic_order": "ferromagnetic"}, "notes_on_the_results": {"notes": ["By Löwdin's projections, Fe's d orbitals hold 6.60 electrons, and dxy + dx²−y² − (dxz + dyz)/2 − dz² is −0.01, with z along the axis of Vzz. These counts move charge from anions to cations, so they compare only between sites with like neighbours, and to about 0.03 electron. A positive imbalance makes Vzz more positive, but uneven p orbitals, which aren't counted, often outweigh it.", "At Rh, a coarser mesh of k-points may change the gradient by up to a quarter, or by 0.04 × 10²¹ V/m² where it is small.", "The remaining notes are on the crystal's structure and ground state.", "The ground state leaves out spin–orbit coupling, which is strong on Rh, and can change or remove the moments, and with them the order and any gap."]}, "run_times": {"this_property": ["r²SCAN single point with electric field gradients, 2 runs (3 atoms, spin-polarised): 18 s (10,800 k-points) and 66 s (26,244 k-points) on 16 vCPUs (AMD EPYC).", "r²SCAN single point (3 atoms, 6,561 k-points, spin-polarised): 72 s on 4 vCPUs (AMD EPYC).", "Together these used 27 vCPU-minutes."]}}